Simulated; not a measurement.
{"formula": "CuAg2Zn6", "space_group": "C2/c", "property": "Bader charges", "method": {"name": "r²SCAN, with Bader's analysis of the density", "program": "our DFT code", "known_error": "In our tests on over 100 crystals, our DFT code's and VASP's mean charges of an element differed by 0.01 e in the median, and by about 0.3 e at most, in perchlorates, where our DFT code's match a calculation with all the electrons."}, "notes": ["Sites are numbered by element in the order of the structure's list, and are given only where an element's atoms differ by 0.05 e or more.", "A Bader charge is not an oxidation state: in a salt it's usually smaller, and in an alloy it also counts how the atoms share the space.", "Our own script averages the atoms' charges, and gives any maximum of the density on a bond between two like atoms of a non-metal or metalloid to those atoms.", "Electrons between the atoms, as in an electride, count as an atom's unless the density has a maximum there."], "values": {"mean_charges_e": {"Cu": -0.16, "Ag": -0.29, "Zn": 0.13}, "charges_of_unlike_sites_e": {"Zn1": 0.19, "Zn2": 0.11, "Zn3": 0.08}, "mean_basin_volumes_Å3": {"Cu": 13.6, "Ag": 17.7, "Zn": 14.2}}, "structure": {"cell": {"a": 11.137, "b": 10.411, "c": 4.699, "beta": 99.88}, "sites": [["Cu", "4e", 0, 0.0424, 0.25], ["Ag", "8f", 0.1093, 0.4248, 0.9896], ["Zn", "8f", 0.0886, 0.2854, 0.4995], ["Zn", "8f", 0.1527, 0.1763, 0.0427], ["Zn", "8f", 0.1959, 0.0685, 0.5801]], "relaxed_in": "r²SCAN", "starting_structure": "a calculated one from the Alexandria database"}, "ground_state": {"method": "r²SCAN", "program": "our DFT code", "energy_above_hull_meV_per_atom": 68, "magnetic_order": "none"}, "run_times": {"this_property": ["Our DFT code, r²SCAN single point with Bader charges (18 atoms, 384 k-points): 54 s on 16 vCPUs (Intel Xeon)."]}}